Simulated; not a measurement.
{"material": "amorphous Si₆₄B₂₉Al₇ oxynitride with 64% N", "nominal_atomic_percent": {"Al": 2.94, "B": 12.19, "N": 37.1, "O": 20.87, "Si": 26.9}, "how_its_cells_were_made": "The learned potential PET-MAD-S 1.6 cooled 6 melts of about 100 atoms (starting temperature 3800 to 4200 K) at 110 to 120 K/ps, with its pressure corrected to DFT's, to 45% of their starting temperature, and then to 300 K in a few ps. VASP, in r²SCAN+rVV10 without spin, then relaxed each glass's atoms and volume at 0 K. Springs kept the hot anions from pairing. So fast a quench leaves more disorder than a real glass has, and the composition may really crystallise or unmix.", "cell": "Number 1 of 6. One cell's values scatter about the glass's.", "atoms_in_the_cell": {"Al": 3, "B": 12, "N": 37, "O": 21, "Si": 27}, "structure": {"method": "A learned potential's quench, last relaxed in r²SCAN+rVV10 by our DFT code.", "cubic_cell_side_angstrom": 10.407, "positions_angstrom": {"Al": [[3.31, 9.5, 9.38], [9.88, 9.29, 7.72], [2.16, 7.43, 6.04]], "B": [[5.24, 1.67, 0.46], [0.88, 4.44, 5.0], [7.61, 4.02, 9.57], [3.33, 7.25, 8.34], [0.23, 6.66, 4.05], [5.13, 5.92, 1.55], [1.87, 0.4, 8.14], [3.16, 6.26, 10.32], [5.15, 9.82, 0.73], [3.07, 8.51, 3.85], [9.27, 7.94, 10.36], [0.02, 1.61, 8.15]], "N": [[1.14, 1.82, 2.69], [1.88, 3.42, 5.08], [3.12, 3.27, 7.59], [4.31, 8.22, 8.5], [0.93, 5.96, 5.19], [10.18, 8.03, 4.06], [4.63, 0.29, 3.77], [5.57, 1.76, 7.62], [7.09, 4.0, 6.72], [6.29, 6.52, 2.21], [4.35, 8.24, 3.3], [6.66, 7.03, 7.37], [1.39, 9.57, 8.75], [2.76, 8.93, 5.15], [6.12, 9.21, 1.6], [10.3, 2.72, 9.12], [3.44, 5.09, 9.56], [0.85, 5.06, 7.93], [7.47, 7.28, 4.65], [1.12, 1.31, 7.24], [0.06, 8.18, 0.77], [3.91, 6.61, 1.11], [8.87, 6.08, 6.78], [6.2, 2.32, 4.47], [3.76, 9.45, 0.74], [5.26, 9.64, 6.27], [3.1, 6.37, 7.21], [6.26, 4.49, 9.02], [8.59, 4.96, 9.16], [3.21, 0.65, 8.5], [4.53, 2.59, 10.02], [9.47, 0.56, 8.51], [7.66, 4.51, 3.88], [2.35, 7.26, 9.61], [7.29, 9.89, 3.97], [8.81, 1.85, 3.61], [7.61, 2.57, 9.47]], "O": [[8.41, 8.09, 2.4], [5.56, 5.23, 4.7], [3.27, 1.22, 5.75], [0.65, 7.76, 6.94], [0.51, 5.02, 0.22], [8.72, 8.82, 6.41], [0.23, 6.18, 2.74], [5.5, 0.44, 10.3], [9.3, 1.31, 0.93], [7.63, 0.95, 6.17], [10.05, 4.07, 4.66], [5.28, 4.64, 1.14], [9.79, 7.94, 9.04], [3.72, 2.84, 3.29], [7.94, 7.7, 0.07], [6.73, 9.62, 8.18], [5.59, 1.86, 1.78], [1.87, 4.35, 2.49], [9.56, 3.93, 2.07], [2.09, 8.32, 2.67], [10.14, 10.04, 2.68]], "Si": [[10.04, 1.24, 2.44], [6.77, 5.96, 3.79], [5.69, 8.45, 7.57], [2.11, 2.94, 3.34], [3.6, 8.14, 1.77], [0.29, 8.56, 2.47], [9.06, 1.66, 9.78], [7.12, 7.86, 1.48], [8.98, 3.56, 3.55], [0.11, 6.18, 6.84], [0.48, 4.82, 1.83], [10.27, 4.41, 9.21], [2.63, 4.88, 7.99], [4.85, 4.24, 10.05], [7.94, 7.4, 6.29], [5.7, 9.47, 3.28], [2.26, 2.35, 6.36], [7.5, 5.47, 7.76], [5.0, 1.9, 3.31], [3.95, 10.23, 5.33], [6.54, 3.92, 5.07], [7.53, 1.13, 4.52], [8.44, 8.53, 3.98], [4.07, 2.05, 8.44], [0.98, 8.24, 9.69], [6.36, 0.35, 7.04], [6.64, 2.98, 8.02]]}}, "density": {"method": "The volume that VASP's r²SCAN+rVV10 gave after the learned potential's quench.", "known_error": "It was 4% from the measured density (root mean square) in 45 oxide glasses and dense films.", "g_per_cm3": 2.69}, "thermal_conductivity": {"method": "Calculated by the harmonic theory of Allen and Feldman, in r²SCAN+rVV10 without spin, by our plane-wave PAW DFT code. That relaxed the cell's atoms again at its volume, to 0.003 eV/Å, and found its force constants by perturbation theory, at 500 eV and Γ. They were interpolated to 4×4×4 wavevectors, with the long-ranged forces of the Born charges. A mode's diffusivity sums its couplings to the others by the heat flux, and we gave that sum's delta function a Gaussian's standard deviation of 1.9 meV, which is four spacings of the lower half of the modes. The modes have Bose–Einstein statistics, and the structure is frozen at every temperature. Anharmonicity, the long free paths of sound waves, any electrons' heat and a film's interfaces are left out.", "known_error": "It usually reads low, and it failed its check on films. For about 55 bulk oxide glasses at room temperature, it gave a median 0.8 of the measured value, and 0.65 to 1.1 for eight in ten. About a quarter of those were measured as diffusivities, which we multiplied by our own heat capacities. For 19 oxide and nitride films the median was 0.8 too, but that range was 0.5 to 1.6, and it predicted the changes between one laboratory's films no better than assuming none. In–Zn and In–Ga–Zn oxides read 0.45 to 0.75, and no oxide of Hf or Zr could be checked. Other temperatures are nearly unchecked, and the cold values can be much lower still, as Si₃N₄'s was at 100 K.", "cautions": ["Some of these results are doubtful; see the notes after them."], "at_300_k_w_per_m_k": 1.12, "along_x_y_and_z_at_300_k_w_per_m_k": [1.04, 1.24, 1.08], "by_temperature_w_per_m_k": {"100 K": 0.429, "150 K": 0.675, "200 K": 0.865, "250 K": 1.01, "300 K": 1.12, "400 K": 1.27, "500 K": 1.37, "600 K": 1.43}, "notes_on_the_results": {"cautions": ["In this cell, halving or doubling the Gaussian changes the value at 100 K by 11%."]}}, "dielectric_response": {"method": "Perturbation theory in r²SCAN+rVV10 by our DFT code, on a shifted 2×2×2 mesh, with the ions' part from the harmonic modes at Γ. One soft mode can dominate that part in a cell.", "known_error": "These weren't themselves checked against measurements. In 356 oxide cells both constants were a median 2% above those of a method in VASP, whose static constant erred by about 25% against measured oxides. That one was 1.6 to 1.8 times too high for five of nine films with much La or Zr, and only 0.4 to 0.6 of the four highest measured constants, those of Nb₂O₅, SrTa₂O₆, LaLuO₃ and a bismuth borate.", "electronic_dielectric_constant": 3.34, "static_dielectric_constant": 6.89, "mean_born_charges_e": {"Al": 2.85, "B": 2.0, "N": -2.21, "O": -1.89, "Si": 3.29}}, "run_times": ["r²SCAN+rVV10 relaxation, perturbation theory with a field and Allen–Feldman sums in our DFT code (100 atoms): 343 s on 16 vCPUs (AMD EPYC)."]}